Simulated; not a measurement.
{"formula": "LaNiPdGa", "space_group": "P-6m2", "property": "plasma frequency and Fermi velocity", "method": {"name": "r²SCAN", "program": "The DFT code and BoltzTraP2 26.3.1", "known_error": "In our tests on 28 metals, its plasma frequencies missed the measured ones by 13% in the median and were mostly too high, most of all in the magnets Fe and FeSn, at 1.7 and 2.6 times the measured."}, "notes": ["BoltzTraP2 interpolated the bands from 728 irreducible k-points. The sums over the Fermi surface are at 300 K, without spin–orbit coupling. The plasma frequency is Drude's, unscreened. All electrons are taken to have one mean free path λ, which isn't calculated. Correlations that make electrons heavier are left out."], "values": {"plasma_frequency_eV": 4.79, "rms_fermi_velocity_1e5_m_per_s": 5.33, "resistivity_times_mean_free_path_1e-16_ohm_m2": 12.2, "lowest_plasma_frequency_eV": 3.78, "highest_plasma_frequency_eV": 5.22, "resistivity_times_mean_free_path_along_best_axis_1e-16_ohm_m2": 10.6, "resistivity_times_mean_free_path_along_worst_axis_1e-16_ohm_m2": 17.2}, "structure": {"cell": {"a": 4.299, "c": 9.751}, "sites": [["La", "1a", 0, 0, 0], ["La", "1d", "1/3", "2/3", 0.5], ["Ni", "2g", 0, 0, 0.298], ["Pd", "2h", "1/3", "2/3", 0.1895], ["Ga", "2i", "2/3", "1/3", 0.2633]], "relaxed_in": "r²SCAN", "starting_structure": "a calculated one from the Open Quantum Materials Database"}, "ground_state": {"method": "r²SCAN", "program": "dft", "energy_above_hull_meV_per_atom": 52, "magnetic_order": "none"}, "notes_on_the_results": {"notes": ["The plasma frequency is 5.22 eV in the ab plane and 3.78 along c, with a root mean square of 4.79. On their own k-mesh, these sums have 0.60 states per eV and atom at the Fermi level.", "The resistivity times λ is 10.6 × 10⁻¹⁶ Ω m² in the ab plane and 17.2 along c, with a harmonic mean of 12.2."]}, "run_times": {"this_property": ["r²SCAN single point with band energies, 2 runs (8 atoms, 324 k-points): 41 s (bands at 48 k-points) and 63 s (bands at 108 k-points) on 4 vCPUs (Intel Xeon).", "r²SCAN single point with band energies, 5 runs (8 atoms, 324 k-points): from 22 s (bands at 288 k-points) to 33 s (bands at 728 k-points) on 16 vCPUs, summing to 2.3 min.", "BoltzTraP2, band interpolation and Boltzmann transport, 4 runs (8 atoms, 6 bands): from 5 s (288 irreducible k-points) to 9 s (728 irreducible k-points) on 4 vCPUs (AMD EPYC), summing to 26 s.", "Together these used 46 vCPU-minutes."]}}